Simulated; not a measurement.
{"formula": "Cd3Se2S", "space_group": "Cc", "property": "point defect", "of": {"defect": "S on Se's site", "site": ["Se", "4a", 0.3814, 0.2524, 0.6327]}, "method": {"name": "r²SCAN+rVV10 supercell at one k-point, searched from several starting structures in PBEsol, corrected for its size, and set against HSE06's band edges", "program": "VASP 6.6.1, with our DFT code for the band edges and the permittivity, and pydefect 0.10.1 for the correction", "known_error": "This sort of defect wasn't checked systematically, but donors' levels deeper than 0.1 eV were 0.4 eV from measured ones on average, and anion vacancies' 0.6 eV; formation energies were 0.5 eV off for Schottky and Frenkel pairs, nearly all in halides, and a like calculation of neutral oxygen vacancies was 0.8 eV off."}, "notes": ["An electron that might trap itself beside it wasn't sought. Only the nearest neighbours are listed, so longer bonds may be left out.", "The remaining notes are on the crystal's structure and ground state.", "The gap in r²SCAN+rVV10 is typically 20 to 30% too narrow, by our tests."], "caution": "Some of these results are doubtful; see the notes after them.", "structure": {"cell": {"a": 7.366, "b": 12.766, "c": 7.362, "beta": 109.42}, "sites": [["Cd", "4a", 0, 0.0779, 0], ["Cd", "4a", 0.0025, 0.2439, 0.5121], ["Cd", "4a", 0.0154, 0.4163, 0.0131], ["Se", "4a", 0.3802, 0.084, 0.1332], ["Se", "4a", 0.3814, 0.2524, 0.6327], ["S", "4a", 0.3809, 0.4185, 0.1338]], "relaxed_in": "r²SCAN+rVV10", "starting_structure": "a calculated one from the Alexandria database"}, "values": {"stable_charges": null, "transition_levels": null, "formation_energy_with_fermi_level_at_valence_band_top_eV": null, "formation_energy_with_fermi_level_in_mid_gap_eV": null}, "ground_state": {"method": "r²SCAN+rVV10", "program": "our DFT code", "energy_above_hull_meV_per_atom": 3, "magnetic_order": "none"}, "notes_on_the_results": {"notes": ["Charges from +2 to −2 were calculated, in a supercell of 48 atoms whose images lie 11.2 Å apart. There, at one mean-value k-point, away from Γ, VASP relaxed twelve defect structures with PBEsol, and then, with r²SCAN+rVV10, the best at each charge that the defect held. A relaxation stops, often at its first step in the second functional, once it is predicted to gain under 4 meV more in the first or 8 meV in the second, and that gain is counted. One that runs out of steps may have up to 50 meV left. The size correction (after Kumagai and Oba) uses a static permittivity of 9.6. Of two sites it is on the one that is lowest at a charge of 0, by 0.00 eV in PBEsol. Its other charges were started only there, and on another site its levels may differ.", "The band edges are HSE06's, by our DFT code, 1.7 eV apart. Aligned by the mean electrostatic potential, HSE06's valence-band top lies 0.29 eV below r²SCAN+rVV10's, and its conduction-band bottom 0.25 eV above r²SCAN+rVV10's, whose gap is 1.14 eV with the supercell's settings. Unless it is said below, a deep level stays put while those edges move, so its depth changes by that edge's shift.", "The defect's levels aren't settled, since at a charge of +2 the whole cell rearranged. Started from the same rearrangement, the perfect supercell gains nothing that matters in PBEsol, so the rearrangement is the defect's own, and reaches too far for this cell.", "The study goes on without counting those runs of the defect, so none of the numbers below is settled. That leaves no calculated state at a charge of +2, though one there may be stable. It may lie far lower, so any formation energy below may be far too high, and any charge beyond those that were calculated is a guess. The states that are counted give no level in the gap.", "At a charge of 0, it has 4 Cd at 2.55 Å, where Se had 4 Cd at 2.64 Å.", "Formation energy, not settled: 0.05 eV with the Fermi level in mid-gap (0.05 eV at the valence-band top and 0.05 eV at the conduction-band bottom), under the conditions of growth that favour the defect most, with chemical potentials, counted from the elements at 0 K, of −0.12 eV for S and 0.00 eV for Se, in equilibrium with solid CdS from the Materials Project. These energies put the crystal 3 meV per atom above its competing phases of other formulas, which is within the functional's error, so it is taken as level with them, which narrows the chemical potentials' range or fixes them.", "At a charge of +2 at least one starting structure didn't settle, or rearranged the whole cell, and is left out.", "These further numbers aren't settled. A state at a charge of +2 isn't counted, since the whole cell rearranged. If it is counted, then by r²SCAN+rVV10's own states, at +2 and 0, the uncounted state at a charge of +2 misses being stable by 1.30 eV."]}, "run_times": {"this_property": ["Our DFT code, r²SCAN single point, 2 runs (12 atoms): 14 s (3×3×3 k-mesh) and 37 s (5×5×5 k-mesh) on 4 vCPUs (AMD EPYC).", "Our DFT code, r²SCAN single point with band energies (12 atoms, 3×3×3 k-mesh, bands at 78 k-points): 16 s on 16 vCPUs (AMD EPYC).", "Our DFT code, r²SCAN single point with band energies, 2 runs (12 atoms): 17 s (4×4×4 k-mesh, bands at 4 k-points) and 18 s (3×3×3 k-mesh, bands at 11 k-points) on 4 vCPUs (AMD EPYC).", "Our DFT code, HSE06 single point with band energies (12 atoms, 60 k-points, bands at 1 k-point): 3.4 min on 16 vCPUs (AMD EPYC).", "Our DFT code, r²SCAN DFPT Γ-point phonons, permittivity and Born charges with their ground state (12 atoms, 80 k-points, 6×6×6 k-mesh for the density and further k-points of its own for the field's response): 5.8 min on 16 vCPUs (AMD EPYC).", "pydefect, finite-size charge corrections, 12 runs: 2 to 3 s each on 4 vCPUs (AMD EPYC), summing to 28 s.", "Its runs, timed or not, include those on the perfect crystal, and any on an element, but not those behind its hull of competing phases."]}}